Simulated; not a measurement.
{"formula": "Ag3Ni3PtO8", "space_group": "C2/m", "property": "plasma frequency and Fermi velocity", "method": {"name": "r²SCAN+U (U = 2.4 eV on Ni)", "program": "The DFT code and BoltzTraP2 26.3.1", "known_error": "In our tests on 28 metals, its plasma frequencies missed the measured ones by 13% in the median and were mostly too high, most of all in the magnets Fe and FeSn, at 1.7 and 2.6 times the measured."}, "notes": ["BoltzTraP2 interpolated the bands from 300 irreducible k-points. The sums over the Fermi surface are at 300 K, without spin–orbit coupling. The plasma frequency is Drude's, unscreened. All electrons are taken to have one mean free path λ, which isn't calculated. Correlations that make electrons heavier are left out.", "These figures depend on the U, and this method can leave a real Mott insulator metallic.", "These are the figures of the magnetic order that is given, and can change much with that order.", "The remaining notes are on the crystal's structure and ground state.", "r²SCAN+U can choose the wrong magnetic order, or give one to a crystal that really has none."], "caution": "The crystal's structure or ground state is in some doubt; see the notes after the results.", "values": {"plasma_frequency_eV": 1.78, "rms_fermi_velocity_1e5_m_per_s": 2.54, "resistivity_times_mean_free_path_1e-16_ohm_m2": 41.1, "lowest_plasma_frequency_eV": 1.55, "highest_plasma_frequency_eV": 1.94, "resistivity_times_mean_free_path_along_best_axis_1e-16_ohm_m2": 36.3, "resistivity_times_mean_free_path_along_worst_axis_1e-16_ohm_m2": 50.8, "spin_polarisation_of_current_percent": 100}, "structure": {"cell": {"a": 10.403, "b": 5.886, "c": 7.26, "beta": 122.01}, "sites": [["Ag", "2a", 0, 0, 0], ["Ag", "4e", 0.25, 0.25, 0], ["Ni", "2c", 0, 0, 0.5], ["Ni", "4f", 0.25, 0.25, 0.5], ["Pt", "2d", 0, 0.5, 0.5], ["O", "4i", 0.1113, 0, 0.3429], ["O", "4i", 0.3882, 0, 0.6524], ["O", "8j", 0.1429, 0.2487, 0.67]], "relaxed_in": "r²SCAN+U (U = 2.4 eV on Ni)", "starting_structure": "a calculated one from the Alexandria database"}, "ground_state": {"method": "r²SCAN+U", "program": "dft", "energy_above_hull_meV_per_atom": 44, "magnetic_order": "ferromagnetic"}, "notes_on_the_results": {"notes": ["The plasma frequency is 1.94 eV along b, 1.81 at 3° from [10−1] and 1.55 at 20° from the normal to the ab plane, with a root mean square of 1.78.", "The resistivity times λ is 36.3 × 10⁻¹⁶ Ω m² along b, 38.9 at 14° from a and 50.8 at 14° from the normal to the ab plane, with a harmonic mean of 41.1.", "The mean plasma frequency is 1.77 eV for the majority spin and 0.07 eV for the minority spin, which add in squares. In these sums the two spins have 0.23 and 0.00 states per eV and atom. With one relaxation time, the current's spin polarisation is 100%, in favour of the majority spin.", "The remaining notes are on the crystal's structure and ground state.", "The crystal comes out as a metal with its U, which suits insulators: a U favours moments, and an order of charges or orbitals that would open a gap can be missed."]}, "run_times": {"this_property": ["r²SCAN+U single point with band energies, 3 runs (15 atoms, 576 k-points, spin-polarised): from 48 s (bands at 116 k-points) to 70 s (bands at 300 k-points) on 16 vCPUs (AMD EPYC), summing to 3.1 min.", "BoltzTraP2, band interpolation and Boltzmann transport, 2 runs (15 atoms): 4 s (10 bands, 116 irreducible k-points) and 4 s (9 bands, 300 irreducible k-points) on 4 vCPUs (Intel Xeon).", "Together these used 50 vCPU-minutes."]}}